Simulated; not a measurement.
{"formula": "CrPd2Cu2", "space_group": "C2/m", "property": "Bader charges", "method": {"name": "r²SCAN, with Bader's analysis of the density", "program": "our DFT code", "known_error": "In our tests on over 100 crystals, our DFT code's and VASP's mean charges of an element differed by 0.01 e in the median, and by about 0.3 e at most, in perchlorates, where our DFT code's match a calculation with all the electrons."}, "notes": ["A Bader charge is not an oxidation state: in a salt it's usually smaller, and in an alloy it also counts how the atoms share the space.", "Our own script averages the atoms' charges, and gives any maximum of the density on a bond between two like atoms of a non-metal or metalloid to those atoms.", "Electrons between the atoms, as in an electride, count as an atom's unless the density has a maximum there.", "The remaining notes are on the crystal's structure and ground state.", "r²SCAN puts the magnetic metals Cr, Fe and Co too low in energy beside many of their compounds, so one that has been made can seem unstable, most of all where that element is among its competing phases.", "r²SCAN can give a metal moments that are too large, or that the real one lacks, and can choose the wrong order."], "caution": "The crystal's structure or ground state is in some doubt; see the notes after the results.", "values": {"mean_charges_e": {"Cr": 0.92, "Pd": -0.49, "Cu": 0.03}, "mean_basin_volumes_Å3": {"Cr": 10.8, "Pd": 16.4, "Cu": 12.1}}, "structure": {"cell": {"a": 8.373, "b": 3.793, "c": 5.952, "beta": 134.15}, "sites": [["Cr", "2a", 0, 0, 0], ["Pd", "4i", 0.409, 0, 0.2037], ["Cu", "4i", 0.1954, 0, 0.5944]], "relaxed_in": "r²SCAN", "starting_structure": "a calculated one from the Alexandria database"}, "ground_state": {"method": "r²SCAN", "program": "our DFT code", "energy_above_hull_meV_per_atom": 41, "magnetic_order": "antiferromagnetic"}, "notes_on_the_results": {"notes": ["The remaining notes are on the crystal's structure and ground state.", "A non-collinear magnetic order, of which none was calculated, is likely to be lower."]}, "run_times": {"this_property": ["Our DFT code, r²SCAN single point with Bader charges (20 atoms, 360 k-points, spin-polarised): 45 s on 16 vCPUs (AMD EPYC)."]}}